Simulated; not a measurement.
{"formula": "NaTl2YF6", "space_group": "C2/m", "property": "band gap", "method": {"name": "HSE06, without phonons or spin–orbit coupling, but for the values that name the coupling", "program": "dft", "known_error": "In our tests on ten halides of Tl or Pb, HSE06 without spin–orbit coupling missed the measured gap by 0.3 eV on average, either way."}, "notes": ["The change that spin–orbit coupling makes to the gap is from HSE06 made self-consistent with it.", "In our tests on five halides of Tl or Pb, HSE06's gap with the coupling was 0.4 to 1.0 eV narrower than the measured one.", "Coordinates of k are in the reciprocal axes of the conventional cell."], "structure": {"cell": {"a": 10.776, "b": 6.21, "c": 6.275, "beta": 125.51}, "sites": [["Na", "2a", 0, 0, 0], ["Tl", "4i", 0.2504, 0, 0.7584], ["Y", "2d", 0, 0.5, 0.5], ["F", "4i", 0.2563, 0, 0.315], ["F", "8j", 0.034, 0.2548, 0.7762]], "relaxed_in": "r²SCAN", "starting_structure": "a calculated one from the Alexandria database"}, "values": {"band_gap_eV": 5.46, "gap_type": "direct", "valence_top_at": "zone-boundary point k = (1, 0, 0)", "conduction_bottom_at": "zone-boundary point k = (1, 0, 0)", "least_direct_gap_eV": 5.46, "band_gap_with_spin_orbit_eV": 5.25, "least_direct_gap_with_spin_orbit_eV": 5.25}, "ground_state": {"method": "r²SCAN", "program": "dft", "energy_above_hull_meV_per_atom": 37, "band_gap_eV": 4.76, "band_gap_with_spin_orbit_eV": 4.53, "magnetic_order": "none"}, "notes_on_the_results": {"notes": ["The remaining notes are on the crystal's structure and ground state.", "The crystal's relaxation began in space group P2_1/c with 20 atoms in the primitive cell, and ended within 0.03 Å of the higher symmetry of space group C2/m."]}, "run_times": {"this_property": ["HSE06 single point with band energies, 2 runs (10 atoms, 3×3×3 k-mesh): 9 s (bands at 6 k-points) and 12 s (bands at 2 k-points) on 16 vCPUs.", "HSE06+SOC single point with band energies (10 atoms, 3×3×3 k-mesh, bands at 2 k-points): 28 s on 16 vCPUs (AMD EPYC).", "Together these used 13 vCPU-minutes."]}}